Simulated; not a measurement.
{"formula": "NiPd14Sb", "space_group": "Amm2", "property": "Bader charges", "method": {"name": "r²SCAN, with Bader's analysis of the density", "program": "our DFT code", "known_error": "In our tests on over 100 crystals, our DFT code's and VASP's mean charges of an element differed by 0.01 e in the median, and by about 0.3 e at most, in perchlorates, where our DFT code's match a calculation with all the electrons."}, "notes": ["Sites are numbered by element in the order of the structure's list, and are given only where an element's atoms differ by 0.05 e or more.", "A Bader charge is not an oxidation state: in a salt it's usually smaller, and in an alloy it also counts how the atoms share the space.", "Our own script averages the atoms' charges, and gives any maximum of the density on a bond between two like atoms of a non-metal or metalloid to those atoms.", "Electrons between the atoms, as in an electride, count as an atom's unless the density has a maximum there.", "The values leave out spin–orbit coupling.", "The remaining notes are on the crystal's structure and ground state.", "r²SCAN can give a metal moments that are too large, or that the real one lacks, and can choose the wrong order."], "values": {"mean_charges_e": {"Ni": 0.36, "Pd": -0.08, "Sb": 0.72}, "charges_of_unlike_sites_e": {"Pd1": -0.04, "Pd2": -0.03, "Pd3": -0.04, "Pd4": -0.05, "Pd5": -0.17, "Pd6": -0.02, "Pd7": -0.11}, "mean_basin_volumes_Å3": {"Ni": 11.3, "Pd": 15.2, "Sb": 15.9}}, "structure": {"cell": {"a": 9.04, "b": 5.617, "c": 9.483}, "sites": [["Ni", "2a", 0, 0, 0], ["Pd", "2b", 0.5, 0, 0.1357], ["Pd", "2b", 0.5, 0, 0.6372], ["Pd", "4c", 0.2506, 0, 0.8129], ["Pd", "4c", 0.2538, 0, 0.3108], ["Pd", "4d", 0, 0.2507, 0.247], ["Pd", "4e", 0.5, 0.2497, 0.8877], ["Pd", "8f", 0.2415, 0.2477, 0.0604], ["Sb", "2a", 0, 0, 0.4902]], "relaxed_in": "r²SCAN", "starting_structure": "a calculated one from the Alexandria database"}, "ground_state": {"method": "r²SCAN", "program": "our DFT code", "energy_above_hull_meV_per_atom": 41, "magnetic_order": "ferromagnetic"}, "run_times": {"this_property": ["Our DFT code, r²SCAN single point with Bader charges (16 atoms, 960 k-points, spin-polarised): 5.8 min on 16 vCPUs (AMD EPYC)."]}}